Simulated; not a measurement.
{"property": "core-level binding energies and their shifts (XPS)", "surface": "bare Cu(111)", "species": "iPrOH (isopropanol), adsorbed whole. Its O is bonded to 1 Cu of the surface.", "structure_from": "r²SCAN+rVV10 in our DFT code relaxed it, after a search with a learned potential. It's the lowest structure found in which the adsorbate stays whole, and its reactions, which may lead lower, weren't searched for. In that functional it lies at -0.71 eV from the clean slab and the free adsorbate.", "series": ["Core levels after adsorption of water and the alcohols, ROH, on bare Cu(111), changing the group R", "Core levels after adsorption of iPrOH on the close-packed faces of bare metals, changing the metal", "Core levels after adsorption of iPrOH on the metals, nitrides and oxides that meet in selective deposition, changing the surface"], "slab": "The slab was cut from the bulk crystal, with 4 atomic layers. The lowest 2 are held at the bulk's places. Here its cell has 64 Cu, 3 C, O and 8 H in all, on 0.88 nm², which makes 1.14 of the added species per nm².", "definition": "A binding energy is the energy that takes one electron out of that atom's core shell, with the other electrons relaxed and the nuclei held, as in the main line of an X-ray photoelectron spectrum (XPS). It counts from the Fermi level. For a shift from a gas, the clean face's work function is added. A shift is this line less the other, so that a positive one is a higher binding energy. Its initial-state part is the change in the depth of the shell's Kohn–Sham level without a hole, and its final-state part is the rest, which is negative where the hole is better screened. Satellites, multiplets and vibrations are left out.", "method": "Plane-wave PAW DFT in VASP 6.6.1, in r²SCAN, RPBE and PBEsol, all on that one structure, with a cutoff of 450 eV, real-space projectors, Gaussian smearing of 0.15 eV, a shifted 4×4 mesh, and the Coulomb kernel cut off across the vacuum. The PAW files are Cu, C, O and H. Each energy is the difference of two self-consistent total energies, with and without the hole (ΔSCF). The hole is spherical and has no spin, and the rest of the core is frozen. The runs have no spin. The electron goes to the Fermi level. Our own classical correction, for a charge and its mirror image with the calculated dipole, takes out the repulsion of the hole's periodic images. Charges are Bader's, from critic2, and count the hole's own. They're only a rough guide to a shift, since a hole makes its atom's basin swell, and the border between two atoms of one element moves easily. So a species' gain of Bader electrons overstates what the hole draws from the slab, most of all where its atom is bonded to the surface. A bond here is a distance within about 0.4 Å of the sum of two covalent radii.", "scale": "The calculation gives only differences, so each functional is made to match one measured line of each element, which no shift depends on: O 1s at 539.9 eV in H2O gas (as given by Ozaki et al., 2016); C 1s at 290.84 eV in CH4 gas (as given by Wang and Chong, 2025); Cu 2p3/2 at 932.7 eV from the Fermi level in copper (as given by the X-Ray Data Booklet).", "known_errors": "Our lab check was on faces of metals, clean and with atoms or small molecules. r²SCAN missed 19 measured shifts of the substrate's own top atoms by 0.07 eV on average, or 20% of their mean size (RPBE by 0.06 eV and PBEsol by 0.06 eV), and by 0.1 at most, and had the right sign in 15 of the 15 of 0.2 eV or more. It missed 34 binding energies by 0.20 eV on average, or 0.05% (RPBE by 0.26 eV and PBEsol by 0.27 eV), and by 0.7 at most. In a change of those from one species or surface to another it missed by 0.29 eV, or 23% of the changes' mean size. That met our own marks. On the molecules by which we chose the PAW files, r²SCAN's shifts differed on average from those of all-electron PySCF, whose whole core relaxes, by 0.03 eV for O (2%; 8 molecules; 0.05 eV in the final-state part alone), 0.05 eV for C (1%; 10 molecules; 0.03 eV in the final-state part alone) and 0.09 eV for Cu (16%; 3 molecules; 0.10 eV in the final-state part alone). In tests on Al, Cu or Ru, a line moved by 0.02 eV on average and 0.07 at most with the holes twice as far apart, at the same coverage (6 holes, in PBEsol); by 0.01 eV on average and 0.02 at most with a finer k-mesh (6 holes, in PBEsol); by 0.04 eV on average and 0.14 at most with a cutoff of 600 eV and exact projectors (6 holes, in r²SCAN). At the top of a tall species the holes' distance moved one by 0.11 eV. No thicker slab of a metal was tested. No shift of a surface species from a free molecule was checked against measurements, and such a one also has the error of the face's vacuum level. The lines are for this coverage, and include the field of the species in the other cells. In three PBEsol tests outside metals, a quarter of the coverage moved a line by 0.14 to 0.37 eV, or 14 to 27% of the species' change to the vacuum level. A line also depends on its structure: bonds 0.02 Å shorter moved one molecule's Hf 4f by 0.22 eV.", "substrate": {"about": "Its own lines are of a hole in a supercell of 64 atoms of the bulk crystal, at the slab's calculated lattice. The scales' crystals have lattices of their own, so even a pure metal's line can differ a little from the one that sets its scale.", "binding_energy_eV": {"Cu 2p3/2": {"r²SCAN": 932.8, "RPBE": 932.81, "PBEsol": 932.81}}, "clean_face's_work_function_eV": {"r²SCAN": 4.85, "RPBE": 4.61, "PBEsol": 4.92}, "work_function_with_the_species_in_r²SCAN_eV": 3.92}, "lines": [{"line": "O 1s", "atom": "O1", "which_is": "O in iPrOH, bonded to H and C, and to Cu of the surface", "atoms_like_it_with_itself": 1, "bond_lengths_ang": {"H": [0.97], "C": [1.46], "surface Cu": [2.18]}, "height_over_the_clean_face's_outermost_heavy_atom_ang": 2.3, "binding_energy_eV": {"r²SCAN": 532.7, "RPBE": 532.7, "PBEsol": 532.67}, "shifts": [{"from": "free iPrOH's O bonded to H and C", "eV": {"r²SCAN": -0.95, "RPBE": -1.15, "PBEsol": -0.97}, "initial-state_part_in_r²SCAN_eV": 2.02, "final-state_part_in_r²SCAN_eV": -2.97}], "in_r²SCAN": {"bader_charge_without_and_with_the_hole_e": [-1.18, null], "species'_gain_of_bader_electrons_with_the_hole": 0.39, "correction_for_the_hole's_images_already_included_eV": -0.06}}, {"line": "C 1s", "atom": "C2", "which_is": "C in iPrOH, bonded to H, O and 2 C", "atoms_like_it_with_itself": 1, "bond_lengths_ang": {"H": [1.1], "O": [1.46], "C": [1.51, 1.51]}, "height_over_the_clean_face's_outermost_heavy_atom_ang": 3.0, "binding_energy_eV": {"r²SCAN": 286.44, "RPBE": 286.41, "PBEsol": 286.36}, "shifts": [{"from": "free iPrOH's C bonded to H, O and 2 C", "eV": {"r²SCAN": -0.96, "RPBE": -1.15, "PBEsol": -1.03}, "initial-state_part_in_r²SCAN_eV": 1.3, "final-state_part_in_r²SCAN_eV": -2.26}], "in_r²SCAN": {"bader_charge_without_and_with_the_hole_e": [0.46, -0.61], "species'_gain_of_bader_electrons_with_the_hole": 0.36, "correction_for_the_hole's_images_already_included_eV": -0.13}}, {"line": "C 1s", "atom": "C3", "which_is": "C in iPrOH, bonded to 3 H and C", "atoms_like_it_with_itself": 2, "bond_lengths_ang": {"H": [1.09, 1.09, 1.1], "C": [1.51]}, "height_over_the_clean_face's_outermost_heavy_atom_ang": 3.4, "doubt": "With a hole in every cell the work function is under 2 eV, so the species probably draws too many electrons. In one such test, putting the holes twice as far apart cut those by 30%, and the line by 0.11 eV.", "binding_energy_eV": {"r²SCAN": 284.87, "RPBE": 284.93, "PBEsol": 284.78}, "shifts": [{"from": "free iPrOH's C bonded to 3 H and C", "eV": {"r²SCAN": -0.83, "RPBE": -0.99, "PBEsol": -0.88}, "initial-state_part_in_r²SCAN_eV": 1.13, "final-state_part_in_r²SCAN_eV": -1.96}], "in_r²SCAN": {"bader_charge_without_and_with_the_hole_e": [0.04, -1.1], "species'_gain_of_bader_electrons_with_the_hole": 0.29, "range_of_the_like_atoms'_initial-state_shifts_from_this_one_eV": [0.0, 0.24], "correction_for_the_hole's_images_already_included_eV": -0.2}}, {"line": "Cu 2p3/2", "atom": "Cu4", "which_is": "surface Cu bonded to 9 Cu, and to O of the species", "atoms_like_it_with_itself": 1, "bond_lengths_ang": {"Cu": "2.53 to 2.56", "species O": [2.18]}, "height_over_the_clean_face's_outermost_heavy_atom_ang": 0.1, "binding_energy_eV": {"r²SCAN": 932.42, "RPBE": 932.43, "PBEsol": 932.43}, "shifts": [{"from": "the substrate's own line", "eV": {"r²SCAN": -0.38, "RPBE": -0.38, "PBEsol": -0.39}, "initial-state_part_in_r²SCAN_eV": -0.38, "final-state_part_in_r²SCAN_eV": 0.0}], "in_r²SCAN": {"bader_charge_without_and_with_the_hole_e": [0.15, 0.65], "correction_for_the_hole's_images_already_included_eV": 0.0}}], "agreement_of_the_functionals": {"shifts_whose_sign_they_agree_on": 4, "shifts_whose_sign_they_disagree_on": 0, "their_mean_span": "0.14 eV, or 17% of the shifts' mean size"}, "clean_face's_top_atoms'_binding_energies_in_r²SCAN_eV": ["Cu bonded to 9 Cu, 0.0 Å deep: 932.48", "Cu bonded to 12 Cu, 2.0 Å deep: 932.77"], "structure": {"about": "In Å, with z along the outward normal. The atoms with lines are numbered, and the rest of the species and the slab's nearest atoms follow.", "cell_ang": [[10.07, 0.0, 0.0], [-5.035, 8.721, 0.0], [0.0, 0.0, 21.0]], "atoms": ["O1 0.00 0.00 0.00", "C2 -0.88 -0.89 0.75", "C3 -2.09 -0.08 1.13", "Cu4 -0.18 0.13 -2.17", "C -0.13 -1.47 1.92", "H -1.82 0.72 1.82", "H -2.55 0.37 0.24", "H -2.84 -0.72 1.60", "H -1.18 -1.71 0.06", "H 0.74 -2.05 1.58", "H 0.20 -0.68 2.59", "H -0.78 -2.15 2.48", "H 0.90 -0.35 0.04", "Cu -1.45 -2.07 -2.29", "Cu 1.09 2.33 -2.28", "Cu -1.41 0.85 -4.27", "Cu -1.44 2.33 -2.28", "Cu -2.72 0.13 -2.29", "Cu 1.10 -2.07 -2.29", "Cu 2.37 0.13 -2.30", "Cu -0.17 -1.31 -4.28", "Cu 1.08 0.85 -4.28", "Cu 1.08 -6.41 -2.27", "Cu -0.17 -4.23 -2.27"]}, "run_times": ["the ground state of a slab in VASP, in PBEsol and then RPBE and then r²SCAN (76 atoms): 2,503 s on 16 vCPUs (AMD EPYC).", "a core hole of a slab in VASP, in PBEsol and then RPBE and then r²SCAN, 4 runs (76 atoms): 1,697 to 2,774 s each on 16 vCPUs (AMD EPYC)."]}